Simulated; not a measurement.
{"formula": "GdYS2F2", "space_group": "P4mm", "property": "magnetic ground state among collinear orders", "method": {"name": "r²SCAN", "program": "dft", "known_error": "On compounds whose moments are Gd's in our tests, it told rightly whether a magnet has a net moment or is an antiferromagnet in 74 of 88, and gave a net moment to 14 of the 68 antiferromagnets. Its competing phases and elements may have used any of our builds. Put on one zero, their energies agreed within 0.13 meV per atom in nine of ten, but about one magnetic run in fifty ended in another state."}, "notes": ["The moments are spins alone, and a site's is that within a sphere whose radius is about 0.4 of its atom's shortest bond.", "The gap in r²SCAN is typically 20 to 30% too narrow, by our tests."], "caution": "Some of these results are doubtful; see the notes after them.", "structure": {"cell": {"a": 3.806, "c": 6.841}, "sites": [["Gd", "1a", 0, 0, 0], ["Y", "1b", 0.5, 0.5, 0.4557], ["S", "1a", 0, 0, 0.5811], ["S", "1b", 0.5, 0.5, 0.8731], ["F", "2c", 0.5, 0, 0.2311]], "relaxed_in": "r²SCAN", "starting_structure": "a calculated one from the Open Quantum Materials Database"}, "values": {"magnetic_order": "antiferromagnetic", "kind_of_order_is_decided_in_this_method": true, "net_moment_μB_per_formula_unit": 0.0, "site_moments_μB": {"Gd": [6.92, -6.92]}, "list_of_orders": [{"order": "the ground state's order (spins opposed in half of the Gd–Gd pairs at 3.81 Å, all at 5.38 Å and all at 6.84 Å)", "energy_meV_per_magnetic_atom": -1.5}, {"order": "spins opposed in half of the Gd–Gd pairs at 3.81 Å, all at 5.38 Å and none at 6.84 Å", "energy_meV_per_magnetic_atom": -1.5}, {"order": "spins opposed in none of the Gd–Gd pairs at 3.81 Å, none at 5.38 Å and all at 6.84 Å", "energy_meV_per_magnetic_atom": 0.0}, {"order": "parallel spins", "energy_meV_per_magnetic_atom": 0}]}, "ground_state": {"method": "r²SCAN", "program": "dft", "energy_above_hull_meV_per_atom": 2}, "notes_on_the_results": {"notes": ["By their coarse meshes of k-points, the list's energies can be several meV off.", "Spins are opposed in half of the Gd–Gd pairs at 3.81 Å and in all at 5.38 Å. The spins form alternating (101) layers, 3.3 Å apart. The pairs that S bridges at over 140° are Gd–S–Gd at 5.38 Å (144°), all opposed.", "This is the lowest state found from six collinear starts. The list's distances and energies, per Gd, are from rougher runs with fewer k-points, on the structure relaxed from parallel spins. With the full k-points, and relaxed only where that promised a gain, this state lies 1.4 meV per Gd below parallel spins. Relaxing this order promised next to no gain, so its structure is the one to which the parallel start relaxed. The list leaves out further states, from +0.1 up."]}}